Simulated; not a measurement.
{"material": "amorphous Ag₂₄Se₇₆", "nominal_atomic_percent": {"Ag": 24.0, "Se": 76.0}, "how_its_cells_were_made": "The learned potential PET-MAD-S 1.6 cooled 6 melts of about 100 atoms (starting temperature 700 to 800 K) at 5.7 to 6.4 K/ps, under 1 GPa and with its pressure corrected to DFT's, to 45% of their starting temperature, and then to 300 K in a few ps. VASP, in r²SCAN+rVV10 without spin, then relaxed each glass's atoms and volume at 0 K. The melts were cooled under a load, which was chosen to bring six trial glasses near their measured densities. So fast a quench leaves more disorder than a real glass has, and the composition may really crystallise or unmix.", "cells": 6, "density": {"method": "The volume that VASP's r²SCAN+rVV10 gave after the learned potential's quench.", "known_error": "It was about 4% under the measured density in 32 chalcogenide glasses and films.", "g_per_cm3": 5.66}, "thermal_conductivity": {"method": "Calculated by the harmonic theory of Allen and Feldman, in r²SCAN+rVV10 without spin, by our plane-wave PAW DFT code. That relaxed each cell's atoms again at its volume, to 0.003 eV/Å, and found its force constants by perturbation theory, at 420 eV and Γ. They were interpolated to 4×4×4 wavevectors. The long-ranged forces of the Born charges are left out in every cell, where the filled and empty levels at that k-point, which may be a defect's, lie within 0.5 eV, and the levels there are smeared by 0.05 eV. A mode's diffusivity sums its couplings to the others by the heat flux, and we gave that sum's delta function a Gaussian's standard deviation of 0.33 to 0.34 meV, which is four spacings of the lower half of the modes. The modes have Bose–Einstein statistics, and the structure is frozen at every temperature. Anharmonicity, the long free paths of sound waves, any electrons' heat and a film's interfaces are left out.", "known_error": "It usually reads low, and it failed its check on changes. For about 35 chalcogenide glasses and films at room temperature, it gave a median of about 0.75 of the measured value, and 0.6 to 1.15 for eight in ten. Most bulk selenides read about 0.7, as did Ge₂Sb₂Te₅, the best-measured film, while one laboratory's films and two Te-rich glasses mostly read high. It followed the changes among bulk Ge–Ga–Se glasses, but among like tellurides it did worse than assuming none. Other temperatures are unchecked, and many such glasses soften or crystallise below 600 K.", "numerical_tests": "In tests on about ten chalcogenide cells, another k-point moved the value at 300 K by up to 4%, and the recommended 500 eV by about 1% at most. Leaving out the Born charges' forces lowered it by 2 to 6%. VASP's force constants, with our own sum, gave 7% more in one cell. Twice the atoms moved GeSe₂'s by −1 ± 3%.", "at_300_k_w_per_m_k": 0.189, "its_standard_error_over_the_cells": 0.005, "by_cell_at_300_k_w_per_m_k": {"1": 0.174, "2": 0.195, "3": 0.17, "4": 0.195, "5": 0.2, "6": 0.197}, "thermal_diffusivity_at_300_k_mm2_per_s": 0.119, "by_temperature_w_per_m_k": {"100 K": 0.174, "150 K": 0.183, "200 K": 0.186, "250 K": 0.188, "300 K": 0.189, "400 K": 0.19, "500 K": 0.19, "600 K": 0.19}}, "minimum_thermal_conductivity": {"method": "Cahill and Pohl's formula, for comparison, with the speeds of sound from Voigt's averages of VASP's r²SCAN+rVV10 elastic constants. For those a learned potential proposed how the ions follow a strain.", "known_error": "It reads high. For about 35 chalcogenides, the value at 300 K was a median 1.3 times the measured one, and 1.1 to 2.1 for eight in ten. Such cells' Young's moduli average about 14% under the measured ones, so the speeds are probably a little low.", "longitudinal_and_transverse_speeds_km_per_s": [2.64, 1.29], "at_300_k_w_per_m_k": 0.33, "at_high_temperature_w_per_m_k": 0.34}, "thermodynamics": {"method": "Our harmonic sums over the same r²SCAN+rVV10 modes of our DFT code, at constant volume.", "known_error": "They weren't checked against measurements. They leave out anharmonicity, expansion, the glass transition and the configurational entropy.", "heat_capacity_j_per_g_k": {"100 K": 0.224, "150 K": 0.255, "200 K": 0.269, "250 K": 0.276, "300 K": 0.28, "400 K": 0.285, "500 K": 0.287, "600 K": 0.288}, "vibrational_entropy_at_300_k_j_per_k_and_mole_of_atoms": 45.4, "zero_point_energy_mev_per_atom": 21.8}, "vibrations": {"method": "Our sums over the same harmonic r²SCAN+rVV10 modes and Allen–Feldman diffusivities of our DFT code, with the cells pooled. A participation ratio is 1 where all atoms share a mode's energy equally.", "known_error": "They weren't checked against measurements. In four cells of various glasses, VASP's wavenumbers agreed within about 5 cm⁻¹ (root mean square). So small a cell describes the lowest band poorly, and overstates a localised mode's participation ratio.", "columns": ["per cent of the modes", "their mean diffusivity in mm²/s", "per cent of the conductivity at 300 K", "their mean participation ratio at Γ"], "by_wavenumber_per_cm": {"0 to 20": [2.5, 0.426, 9.4, 0.29], "20 to 40": [10.8, 0.249, 23.3, 0.4], "40 to 60": [13.8, 0.19, 22.8, 0.46], "60 to 80": [12.2, 0.154, 16.2, 0.46], "80 to 100": [9.8, 0.119, 10.0, 0.42], "100 to 120": [9.1, 0.094, 7.3, 0.34], "120 to 140": [8.6, 0.072, 5.2, 0.29], "140 to 160": [7.2, 0.052, 3.1, 0.21], "160 to 180": [5.6, 0.026, 1.2, 0.13], "180 to 200": [3.9, 0.013, 0.4, 0.09], "200 to 220": [2.7, 0.007, 0.2, 0.06], "220 to 240": [3.6, 0.009, 0.3, 0.06], "240 to 260": [6.0, 0.01, 0.5, 0.07], "260 to 280": [3.5, 0.005, 0.1, 0.05], "280 to 300": [0.6, 0.001, 0.0, 0.03]}}, "run_times": ["r²SCAN+rVV10 relaxation, perturbation theory and Allen–Feldman sums in our DFT code, 6 runs (100 atoms): 3,248 to 3,854 s each on 16 vCPUs (AMD EPYC)."]}